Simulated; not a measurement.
{"formula": "Rb2NpPu2Se6", "space_group": "C2/m", "property": "relaxed structure and formation energy", "method": {"name": "r²SCAN+rVV10", "program": "dft", "known_error": "On compounds of Pa to Cm in our tests, with or without rVV10, it missed over 50 measured formation enthalpies by 0.07 to 0.08 eV per atom and 147 volumes by 2.2% on average."}, "notes": ["A learned potential took the relaxation's first steps, and DFT finished it. No distortion of lower symmetry was looked for, except any that an order of spins or orbitals brings, so the crystal may be unstable against one.", "The values with spin–orbit coupling rest on a further run, with no atom moved and the spins started along c. All the others leave it out. With Pa to Cm we haven't tested the coupling's effect on the formation energy against measurement, and it can differ much between functionals and between programs.", "The hull is built from a list of measured and predicted phases of these elements, in the same method. Most of those were relaxed by a learned potential and then loosely by DFT, which in a few left the potential's cell as it was.", "In our tests the cohesive energies of Th to Cm missed by up to 1 eV per atom.", "The density takes Pu's mass number as 244.", "A label such as Se1 counts that element's sites, in the structure's order.", "The formation energy is relative to bcc Rb, α-Np, distorted δ-Pu (not its usual form, antiferromagnetic in r²SCAN+rVV10, unlike the real metal) and trigonal Se.", "Our list of phases has no other structure of this formula, so none was compared.", "A partly filled 5f shell has several states in r²SCAN, and a calculation can end in one that is up to 0.1 eV per atom above the lowest, with another gap and another ranking of the magnetic orders.", "The moments on neptunium and plutonium are the spins alone, without the orbital moment, which opposes the spin and is usually as large or larger. The real moments on neptunium and plutonium, and their order, may be quite different, or they may vanish. With five 5f electrons plutonium's real moment is about 1 μB at most, and with six it is zero, so a larger spin here doesn't mean a larger real moment.", "Neptunium and plutonium have no stable isotopes, so this crystal is radioactive.", "With spin–orbit coupling a gap in r²SCAN+rVV10 is usually too narrow, so it needn't be nearer the real one than the gap without.", "r²SCAN+rVV10 can choose the wrong magnetic order, or give one to a crystal that really has none."], "structure": {"cell": {"a": 7.385, "b": 12.651, "c": 8.357, "beta": 107.25}, "sites": [["Rb", "4g", 0, 0.1691, 0], ["Np", "2c", 0, 0, 0.5], ["Pu", "4h", 0, 0.3336, 0.5], ["Se", "4i", 0.2582, 0, 0.3067], ["Se", "8j", 0.2284, 0.1631, 0.6942]], "relaxed_in": "r²SCAN+rVV10", "before_relaxation": {"source": "a calculated one from the Alexandria database", "space_group": "C2/m", "cell": {"a": 7.322, "b": 12.654, "c": 8.492, "beta": 106.81}, "sites": [["Rb", "4g", 0, 0.1679, 0], ["Np", "2c", 0, 0, 0.5], ["Pu", "4h", 0, 0.3337, 0.5], ["Se", "4i", 0.2643, 0, 0.3109], ["Se", "8j", 0.2277, 0.1647, 0.6891]]}}, "values": {"formation_energy_eV_per_atom": -1.763, "energy_above_hull_meV_per_atom": 9, "cohesive_energy_eV_per_atom": 4.51, "band_gap_eV": 0.62, "gap_is_direct": true, "least_direct_gap_eV": 0.62, "density_g_per_cm3": 6.1, "volume_Å3_per_atom": 33.89, "magnetic_order": "ferromagnetic", "kind_of_order_is_decided_in_this_method": null, "net_moment_μB_per_formula_unit": 13.0, "formation_energy_with_spin_orbit_eV_per_atom": -1.746, "band_gap_with_spin_orbit_eV": 0.42, "dimensions_of_bonding": 3, "is_polar": false, "nearest_neighbours_Å": {"Np–Se": 2.84, "Pu–Se": 2.92, "Rb–Se": 3.45}, "neighbours": {"Rb": "6 Se (4 at 3.45 and 2 at 3.47 Å) [RbSe₆ octahedron, angles 74 to 105°]", "Np": "6 Se (2 at 2.84 and 4 at 2.85 Å) [NpSe₆ octahedron, angles 87 to 93°]", "Pu": "6 Se (4 at 2.92 and 2 at 2.93 Å) [PuSe₆ octahedron, angles 84 to 95°]", "Se1": "1 Np at 2.84 Å, 2 Pu at 2.92 Å and 2 Rb at 3.45 Å", "Se2": "1 Np at 2.85 Å, 2 Pu at 2.92 and 2.93 Å and 2 Rb at 3.45 and 3.47 Å"}, "lowest_mixture_of_other_formulas": [{"formula": "RbPuSe2", "space_group": "R-3m", "share_of_atoms": 0.727, "formation_energy_eV_per_atom": -1.82, "structure_is_by_analogy": true}, {"formula": "NpSe2", "space_group": "Pbcm", "share_of_atoms": 0.273, "formation_energy_eV_per_atom": -1.643, "structure_is_by_analogy": true}], "energy_above_that_mixture_meV_per_atom": 9}, "notes_on_the_results": {"notes": ["Through its 6 Se, Np shares edges with 6 Pu. Through its 6 Se, Pu shares edges with 3 Np and 3 Pu. That count leaves out Rb.", "The band gap is direct, at the zone-boundary point k = (0.5, 0.5, −0.5). Both edges of the gap belong to the majority spin. The conduction bands are as low at the zone-boundary point k = (0, 0, 0.5), to within 0.01 eV. r²SCAN puts the filled 5f levels of neptunium and plutonium too high and the empty ones too low, so the real gap may be much wider than r²SCAN's. Here k is in the reciprocal axes of the conventional cell.", "Spin–orbit coupling changes the gap by at most a third, and on average narrows the direct gaps by under a third of the least one, so the bands are taken not to be inverted by it.", "A run with spin–orbit coupling can settle in several states, so it was started both afresh and from the saved density of a run without the coupling. The start from the density gives the values with the coupling, since it ended 46 meV per Np or Pu atom below the fresh start, which had a gap of 0.30 eV. These starts can't rule out a still lower state. Each run that read the density was on the DFT code, and its time includes a repeat of the run that saved it."]}, "run_times": {"relaxation_and_ground_state": ["The learned potential PET-OMat, first guess at the structure, which DFT may not use (11 atoms): 8 s on 4 vCPUs (AMD EPYC).", "r²SCAN+rVV10 single point (11 atoms, 24 k-points, spin-polarised): 6.4 min on 4 vCPUs (AMD EPYC).", "r²SCAN+rVV10 single point, 18 runs (spin-polarised): from 43 s (11 atoms, 48 k-points, light settings) to 44 min (44 atoms, 16 k-points, light settings) on 16 vCPUs (Intel Xeon), summing to 2.5 h.", "r²SCAN+rVV10 single point, 2 runs (22 atoms, spin-polarised): 38 min (64 k-points) and 43 min (72 k-points) on 32 vCPUs (Intel Xeon).", "r²SCAN+rVV10 relaxation, 3 runs (11 atoms, spin-polarised): from 5.0 min (48 k-points, 6 steps) to 15 min (100 k-points, 4 steps) on 16 vCPUs (Intel Xeon), summing to 26 min.", "r²SCAN+rVV10 relaxation, 2 runs (22 atoms, spin-polarised, 4 steps): 48 min (72 k-points) and 55 min (64 k-points) on 32 vCPUs (Intel Xeon).", "r²SCAN+rVV10 single point, with its SCF unconverged, 2 runs (spin-polarised): 12 min (22 atoms, 72 k-points) and 13 min (44 atoms, 16 k-points, light settings) on 16 vCPUs (Intel Xeon).", "r²SCAN+rVV10 relaxation, with its SCF unconverged, 2 runs (spin-polarised): 4.2 min (11 atoms, 100 k-points) and 12 min (22 atoms, 72 k-points) on 16 vCPUs (Intel Xeon).", "r²SCAN+rVV10 single point with band energies, 4 runs (11 atoms, spin-polarised): from 1.7 min (32 k-points, bands at 13 k-points) to 10 min (144 k-points, bands at 135 k-points) on 16 vCPUs (Intel Xeon), summing to 28 min.", "r²SCAN+rVV10+SOC single point with band energies, 2 runs (11 atoms, 32 k-points): 11 min (bands at 13 k-points) and 19 min (with a search for the band edges over many further k-points) on 16 vCPUs (Intel Xeon).", "r²SCAN+rVV10+SOC single point with band energies, 2 runs (11 atoms, 32 k-points): 18 min (bands at 13 k-points) and 53 min (with a search for the band edges over many further k-points) on 4 vCPUs (Intel Xeon).", "Together these used 176 vCPU-hours."]}}